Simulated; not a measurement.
{"formula": "Hf4AlC2P", "space_group": "P-6m2", "property": "optical response and colour of a metal", "method": {"name": "r²SCAN", "program": "dft", "known_error": "In our tests on 21 metals, its reflectance near 633 nm missed the measured one by 4 percentage points in the median, but by 19 to 28 in copper, TiN and AuAl₂, and in an earlier test by 38 in VN."}, "notes": ["The spectrum is that of independent particles, without local fields or spin–orbit coupling. The free electrons' damping isn't calculated, but taken as 0.1 eV. The transitions between bands are smeared by 0.1 eV, and their lifetimes, which would smooth peaks and dips, are left out.", "A reflectance is a flat surface's at normal incidence, and the colour is that of its mirror reflection in daylight. They and ε are means over polarisations. The film is free-standing and has that mean ε, and the sunlight is AM1.5G. The sphere is far smaller than the wavelength, and a value for a range is a mean over photon energy.", "The lowest plasmon is taken as the first energy at which ε₁ rises through zero with an ε₂ under 2, or under 5 if that zero is sharp. The strongest peak of energy loss can lie far higher. Over 8 eV ε₁ often grazes zero, so the plasmon can be many eV wide, and another zero could have counted. Its energy hasn't been tested against measurement."], "structure": {"cell": {"a": 3.344, "c": 13.117}, "sites": [["Hf", "2g", 0, 0, 0.3649], ["Hf", "2h", "1/3", "2/3", 0.1738], ["Al", "1a", 0, 0, 0], ["C", "2i", "2/3", "1/3", 0.2681], ["P", "1d", "1/3", "2/3", 0.5]], "relaxed_in": "r²SCAN", "starting_structure": "a calculated one from the Open Quantum Materials Database"}, "values": {"unscreened_plasma_energy_of_free_electrons_eV": 3.95, "least_unscreened_plasma_energy_over_polarisations_eV": 1.61, "polarisation_of_plasmon_and_onset": "across c", "lowest_plasmon_eV": 19.52, "interband_onset_eV": null, "reflectance_percent": {"450 nm": 44, "550 nm": 44, "633 nm": 50, "650 nm": 50}, "permittivity_at_633_nm": {"ε1": 3.1, "ε2": 18}, "interband_ε2": {"0.5 eV": 16, "0.75 eV": 16, "1 eV": 10, "1.25 eV": 15, "1.5 eV": 19, "2 eV": 16, "3 eV": 14, "5 eV": 9.0}, "colour_CIELAB": {"L*": 73, "a*": 4, "b*": 2, "C*": 4}, "sunlight_absorbed_by_an_opaque_piece_percent": 51, "daylight_through_a_10_nm_film_percent": 30, "width_of_hyperbolic_range_eV": 0.0, "absorption_of_a_small_sphere_in_water_um2_per_um3": {"400 to 700 nm": 14, "700 to 1350 nm": 6.0}, "mean_interband_ε2_from_800_to_2500_nm": 15}, "ground_state": {"method": "r²SCAN", "program": "dft", "energy_above_hull_meV_per_atom": 62, "magnetic_order": "none"}, "notes_on_the_results": {"notes": ["The free electrons' plasma energy is 3.95 eV (4.7 across c and 1.6 along c). The plasmon is given for light polarised across c, where the crystal conducts best. That polarisation's ε₁ first rises through zero at 1.12 eV, but with an ε₂ of 12 that is too damped to count as a plasmon. The lowest zero that is sharp, or has little loss, is the plasmon at 19.52 eV.", "Up to 8 eV, the mean ε₂ of the transitions between bands has a local peak of 20 at 1.7 eV. For light polarised across c, the ε₂ of the transitions between bands is already over 1 at 0.3 eV, the lowest energy that is looked at, so no onset is given. A clear window, in which it stays under 1 just above the plasmon, is looked for only where the plasmon lies under 5 eV.", "At 633 nm, depending on the polarisation, it reflects 51% across c and 47% along c, a contrast of 4 points.", "The absorption of a small sphere of it in water has no strong, clear peak between 0.5 and 5 eV, but rises to 47 μm² per μm³ by 5 eV. The sphere's plasmon needs ε₁ near −3.5 and a small ε₂.", "From 0.3 eV, the lowest energy that is looked at, to 1.12 eV, ε₁ is negative for one polarisation and positive for another, and that is the widest of several such stretches. But to count as hyperbolic it has to be larger in size than ε₂ in both, and no such range is 0.05 eV wide. Within that stretch it comes nearest at 0.80 eV, where ε is −20 + 21i across c and 16 + 8.6i along c."]}, "run_times": {"this_property": ["r²SCAN single point with independent-particle optics (8 atoms, 676 k-points, 120 bands, k·p interpolation between the k-points): 85 s on 4 vCPUs (AMD EPYC)."]}}